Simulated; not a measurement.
{"formula": "Sb2SeBr", "space_group": "R-3m", "property": "relaxed structure and formation energy", "method": {"name": "r²SCAN+rVV10", "program": "dft", "known_error": "On layered crystals in our tests, it missed measured formation enthalpies by 0.08 eV per atom and volumes by 1.9% on average. Its competing phases and elements may have used any of our builds. Put on one zero, their energies agreed within 0.13 meV per atom in nine of ten, but about one magnetic run in fifty ended in another state."}, "notes": ["The hull is built from a list of measured and predicted phases of these elements, in the same method. Most of those were relaxed by a learned potential and then loosely by DFT, which in a few left the potential's cell as it was.", "A label such as Sb1 counts that element's sites, in the structure's order.", "The formation energy is relative to rhombohedral Sb, trigonal Se and solid Br₂.", "Our list of phases has no other structure of this formula, so none was compared.", "With spin–orbit coupling a gap in r²SCAN+rVV10 is usually too narrow, so it needn't be nearer the real one than the gap without."], "caution": "Some of these results are doubtful; see the notes after them.", "structure": {"cell": {"a": 4.064, "c": 52.358}, "sites": [["Sb", "6c", 0, 0, 0.0562], ["Sb", "6c", 0, 0, 0.1821], ["Se", "6c", 0, 0, 0.3058], ["Br", "6c", 0, 0, 0.4256]], "relaxed_in": "r²SCAN+rVV10", "before_relaxation": {"source": "a calculated one, made by putting other elements into a structure from the Materials Project or the Crystallography Open Database and relaxing it with the learned potential PET-OMat", "space_group": "R-3m", "cell": {"a": 4.08, "c": 60.706}, "sites": [["Sb", "6c", 0, 0, 0.0534], ["Sb", "6c", 0, 0, 0.1804], ["Se", "6c", 0, 0, 0.3051], ["Br", "6c", 0, 0, 0.418]]}}, "values": {"formation_energy_eV_per_atom": -0.317, "energy_above_hull_meV_per_atom": 53, "cohesive_energy_eV_per_atom": 2.76, "band_gap_eV": 0.13, "gap_is_direct": true, "least_direct_gap_eV": 0.13, "density_g_per_cm3": 5.35, "volume_Å3_per_atom": 31.21, "magnetic_order": "none", "formation_energy_with_spin_orbit_eV_per_atom": -0.31, "band_gap_with_spin_orbit_eV": 0.0, "states_at_fermi_level_with_spin_orbit_per_eV_per_atom": 0.013, "dimensions_of_bonding": 2, "is_polar": false, "nearest_neighbours_Å": {"Sb–Se": 2.79, "Sb–Sb": 2.85, "Sb–Br": 3.01}, "neighbours": {"Sb1": "3 Se at 2.79 Å and 3 Br at 3.01 Å [SbSe₃Br₃ octahedron, angles 85 to 94°]", "Sb2": "3 Sb at 2.85 Å [trigonal pyramid]", "Se": "3 Sb at 2.79 Å", "Br": "3 Sb at 3.01 Å"}, "lowest_mixture_of_other_formulas": [{"formula": "SbSeBr", "space_group": "Pnma", "share_of_atoms": 0.75, "formation_energy_eV_per_atom": -0.494, "structure_is_from": "the Materials Project"}, {"formula": "Sb", "share_of_atoms": 0.25}], "energy_above_that_mixture_meV_per_atom": 53}, "notes_on_the_results": {"notes": ["DFT reaches this structure both by itself and after a learned potential has taken the relaxation's first steps. No distortion of lower symmetry was looked for, except any that an order of spins or orbitals brings, so the crystal may be unstable against one.", "The values with spin–orbit coupling rest on a further run, with no atom moved. All the others leave it out. The states at the Fermi level that it has with the coupling are averaged over about 0.1 eV, and the mesh of k-points doesn't resolve so few.", "With a gap as narrow as this crystal's, r²SCAN+rVV10 can put the wrong valley lowest, as it does in Ge.", "Through its 3 Se and 3 Br, Sb1 shares edges with 6 Sb.", "The strongest bonds, judged by their lengths, form layers, and the shortest contact between those is Se–Se at 3.71 Å.", "No moments survive from a start with parallel spins.", "The band gap is direct, at the zone-boundary point k = (0, 0, 1.5). Here k is in the reciprocal axes of the conventional cell.", "With spin–orbit coupling it has no gap, as the valence and conduction bands touch.", "In r²SCAN+rVV10, a gap as narrow as this crystal's is often half the real one, or less."]}, "run_times": {"relaxation_and_ground_state": ["r²SCAN+rVV10 single point, 5 runs (8 atoms): from 6 s (64 k-points, light settings) to 11 s (49 k-points, spin-polarised) on 4 vCPUs (Intel Xeon), summing to 42 s.", "r²SCAN+rVV10 relaxation, 2 runs (8 atoms, 7 steps): 9 s (100 k-points) and 15 s (196 k-points) on 16 vCPUs (Intel Xeon).", "r²SCAN+rVV10 relaxation, 2 runs (8 atoms, 49 k-points): 7 s (2 steps) and 16 s (9 steps) on 4 vCPUs (Intel Xeon).", "r²SCAN+rVV10 single point with band energies (8 atoms, 121 k-points, bands at 63 k-points): 9 s on 16 vCPUs (Intel Xeon).", "r²SCAN+rVV10 single point with band energies (8 atoms, 121 k-points, bands at 8 k-points): 9 s on 4 vCPUs (Intel Xeon).", "r²SCAN+rVV10+SOC single point with band energies (8 atoms, 64 k-points, bands at 9 k-points): 7 s on 16 vCPUs (Intel Xeon).", "r²SCAN+rVV10+SOC single point with density of states (8 atoms, 100 k-points, 800-point k-mesh for the density of states): 96 s on 16 vCPUs (Intel Xeon).", "Together these used 41 vCPU-minutes."]}}